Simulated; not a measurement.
{"series": "A free film of tetragonal (P4₂/nmc) Hf0.5Zr0.5O2 with (110) faces, 6 layers of cations thick, at its crystal's own lattice, with n × (O added as a peroxide) on each face of the cell", "what_changes": "the number n", "about": "These values are gathered from the members' own records, and the series may have further members that aren't given here. A pair of members is compared in the methods that have both. The methods disagree on it if two put it in opposite orders, each by more than any stated margin, and it's otherwise too close to tell if one is within that margin. Signs are counted likewise. A percentage is null where the mean size is within the margin. Agreement between methods doesn't show that they're right.", "quantities": [{"quantity": "the mean surface energy of its two faces, against free O2 at 0 K, in J/m²", "methods_and_checks": ["Single points, in VASP unless another code is named, on r²SCAN+rVV10 structures that the learned potential PET-MAD searched, at 0 K with static nuclei. One-shot HSE06 is HSE06's energy and levels on r²SCAN+rVV10's orbitals, without self-consistency. It hasn't been checked against measurements. A search with twice the effort, from another seed, found a lower form, by over 0.02 J/m², in 3 of 34 films with an ending or moved ions that keep their phase. The largest gain was 0.09 J/m², or 8% of their mean surface energy. The records give the forms so found, but a film with no such start may have missed as much."], "members": [{"member": "n = 1", "note": "A film that we count as having left this phase is 0.49 J/m² lower in r²SCAN+rVV10. Any faces with which it leaves its phase are passed over, so its faces needn't be those that it has at other thicknesses. The bare film that its change counts from is only metastable, 0.64 J/m² over one that has left the phase, in r²SCAN+rVV10.", "r²SCAN+rVV10": 2.038, "r²SCAN": 1.839, "PBEsol": 1.698, "LDA": 1.833, "one-shot HSE06": 1.829, "HSE06": 1.823}, {"member": "n = 2", "note": "A film that we count as having left this phase is 0.12 J/m² lower in r²SCAN+rVV10. Any faces with which it leaves its phase are passed over, so its faces needn't be those that it has at other thicknesses. The bare film that its change counts from is only metastable, 0.64 J/m² over one that has left the phase, in r²SCAN+rVV10.", "r²SCAN+rVV10": 1.98, "r²SCAN": 1.886, "PBEsol": 1.666, "LDA": 1.536, "one-shot HSE06": 2.012, "HSE06": 1.998}], "agreement": {"margin": 0.02, "all methods": {"on_each_member's_sign": {"agree": 2, "disagree": 0}, "on_each_pair's_order": {"agree": 0, "disagree": 1}}, "r²SCAN against r²SCAN+rVV10": {"on_each_member's_sign": {"agree": 2, "disagree": 0}, "on_each_pair's_order": {"agree": 0, "disagree": 1}, "mean_difference": -0.146, "mean_absolute_difference_as_percent_of_the_mean_size": 7.3, "mean_absolute_difference_in_changes_between_members_as_percent_of_their_mean_size": 181.0}, "PBEsol against r²SCAN+rVV10": {"on_each_member's_sign": {"agree": 2, "disagree": 0}, "on_each_pair's_order": {"agree": 1, "disagree": 0}, "mean_difference": -0.327, "mean_absolute_difference_as_percent_of_the_mean_size": 16.3, "mean_absolute_difference_in_changes_between_members_as_percent_of_their_mean_size": 44.8}, "LDA against r²SCAN+rVV10": {"on_each_member's_sign": {"agree": 2, "disagree": 0}, "on_each_pair's_order": {"agree": 1, "disagree": 0}, "mean_difference": -0.324, "mean_absolute_difference_as_percent_of_the_mean_size": 16.2, "mean_absolute_difference_in_changes_between_members_as_percent_of_their_mean_size": 412.1}, "one-shot HSE06 against r²SCAN+rVV10": {"on_each_member's_sign": {"agree": 2, "disagree": 0}, "on_each_pair's_order": {"agree": 0, "disagree": 1}, "mean_difference": -0.0885, "mean_absolute_difference_as_percent_of_the_mean_size": 6.0, "mean_absolute_difference_in_changes_between_members_as_percent_of_their_mean_size": 415.5}, "HSE06 against r²SCAN+rVV10": {"on_each_member's_sign": {"agree": 2, "disagree": 0}, "on_each_pair's_order": {"agree": 0, "disagree": 1}, "mean_difference": -0.0985, "mean_absolute_difference_as_percent_of_the_mean_size": 5.8, "mean_absolute_difference_in_changes_between_members_as_percent_of_their_mean_size": 401.7}}}, {"quantity": "the film's energy over the compound's usual crystal, against free O2 at 0 K, in meV per cation", "methods_and_checks": ["Single points, in VASP unless another code is named, on r²SCAN+rVV10 structures that the learned potential PET-MAD searched, at 0 K with static nuclei. One-shot HSE06 is HSE06's energy and levels on r²SCAN+rVV10's orbitals, without self-consistency. It hasn't been checked against measurements. A search with twice the effort, from another seed, found a lower form, by over 0.02 J/m², in 3 of 34 films with an ending or moved ions that keep their phase. The largest gain was 0.09 J/m², or 8% of their mean surface energy. The records give the forms so found, but a film with no such start may have missed as much."], "members": [{"member": "n = 1", "note": "A film that we count as having left this phase is 0.49 J/m² lower in r²SCAN+rVV10. Any faces with which it leaves its phase are passed over, so its faces needn't be those that it has at other thicknesses. The bare film that its change counts from is only metastable, 0.64 J/m² over one that has left the phase, in r²SCAN+rVV10.", "r²SCAN+rVV10": 650.9, "r²SCAN": 615.8, "PBEsol": 569.9, "LDA": 584.6, "one-shot HSE06": 624.8, "HSE06": 622.2}, {"member": "n = 2", "note": "A film that we count as having left this phase is 0.12 J/m² lower in r²SCAN+rVV10. Any faces with which it leaves its phase are passed over, so its faces needn't be those that it has at other thicknesses. The bare film that its change counts from is only metastable, 0.64 J/m² over one that has left the phase, in r²SCAN+rVV10.", "r²SCAN+rVV10": 635.1, "r²SCAN": 628.7, "PBEsol": 561.3, "LDA": 503.8, "one-shot HSE06": 674.9, "HSE06": 669.9}], "agreement": {"margin": 3.0, "all methods": {"on_each_member's_sign": {"agree": 2, "disagree": 0}, "on_each_pair's_order": {"agree": 0, "disagree": 1}}, "r²SCAN against r²SCAN+rVV10": {"on_each_member's_sign": {"agree": 2, "disagree": 0}, "on_each_pair's_order": {"agree": 0, "disagree": 1}, "mean_difference": -20.8, "mean_absolute_difference_as_percent_of_the_mean_size": 3.2, "mean_absolute_difference_in_changes_between_members_as_percent_of_their_mean_size": 181.6}, "PBEsol against r²SCAN+rVV10": {"on_each_member's_sign": {"agree": 2, "disagree": 0}, "on_each_pair's_order": {"agree": 1, "disagree": 0}, "mean_difference": -77.4, "mean_absolute_difference_as_percent_of_the_mean_size": 12.0, "mean_absolute_difference_in_changes_between_members_as_percent_of_their_mean_size": 45.6}, "LDA against r²SCAN+rVV10": {"on_each_member's_sign": {"agree": 2, "disagree": 0}, "on_each_pair's_order": {"agree": 1, "disagree": 0}, "mean_difference": -98.8, "mean_absolute_difference_as_percent_of_the_mean_size": 15.4, "mean_absolute_difference_in_changes_between_members_as_percent_of_their_mean_size": 411.4}, "one-shot HSE06 against r²SCAN+rVV10": {"on_each_member's_sign": {"agree": 2, "disagree": 0}, "on_each_pair's_order": {"agree": 0, "disagree": 1}, "mean_difference": 6.85, "mean_absolute_difference_as_percent_of_the_mean_size": 5.1, "mean_absolute_difference_in_changes_between_members_as_percent_of_their_mean_size": 417.1}, "HSE06 against r²SCAN+rVV10": {"on_each_member's_sign": {"agree": 2, "disagree": 0}, "on_each_pair's_order": {"agree": 0, "disagree": 1}, "mean_difference": 3.05, "mean_absolute_difference_as_percent_of_the_mean_size": 4.9, "mean_absolute_difference_in_changes_between_members_as_percent_of_their_mean_size": 401.9}}}, {"quantity": "the film's gap, in eV", "methods_and_checks": ["Single points, in VASP unless another code is named, on r²SCAN+rVV10 structures that the learned potential PET-MAD searched, at 0 K with static nuclei. One-shot HSE06 is HSE06's energy and levels on r²SCAN+rVV10's orbitals, without self-consistency. The crystals' ionisation energies in HSE06, one-shot or self-consistent, against 9 from photoemission on oxides and GaN: 7% off on average (our mark is 10%), and 3 are too large in size; the changes between them are 71% off (mark 50%), and 24 of 27 go the right way. This missed our marks. A search with twice the effort, from another seed, found a lower form, by over 0.02 J/m², in 3 of 34 films with an ending or moved ions that keep their phase. The largest gain was 0.09 J/m², or 8% of their mean surface energy. The records give the forms so found, but a film with no such start may have missed as much. One-shot gaps are wider than self-consistent ones by 10% in TiO2, 32% in CeO2, and within 5% of them in our other compounds that had both."], "members": [{"member": "n = 1", "note": "A film that we count as having left this phase is 0.49 J/m² lower in r²SCAN+rVV10. Any faces with which it leaves its phase are passed over, so its faces needn't be those that it has at other thicknesses. The bare film that its change counts from is only metastable, 0.64 J/m² over one that has left the phase, in r²SCAN+rVV10.", "r²SCAN+rVV10": 3.94, "one-shot HSE06": 5.35, "HSE06": 5.21}, {"member": "n = 2", "note": "A film that we count as having left this phase is 0.12 J/m² lower in r²SCAN+rVV10. Any faces with which it leaves its phase are passed over, so its faces needn't be those that it has at other thicknesses. The bare film that its change counts from is only metastable, 0.64 J/m² over one that has left the phase, in r²SCAN+rVV10.", "r²SCAN+rVV10": 3.3, "one-shot HSE06": 4.8, "HSE06": 4.69}], "agreement": {"margin": 0.05, "all methods": {"on_each_member's_sign": {"agree": 2, "disagree": 0}, "on_each_pair's_order": {"agree": 1, "disagree": 0}}, "one-shot HSE06 against r²SCAN+rVV10": {"on_each_member's_sign": {"agree": 2, "disagree": 0}, "on_each_pair's_order": {"agree": 1, "disagree": 0}, "mean_difference": 1.45, "mean_absolute_difference_as_percent_of_the_mean_size": 40.2, "mean_absolute_difference_in_changes_between_members_as_percent_of_their_mean_size": 14.1}, "HSE06 against r²SCAN+rVV10": {"on_each_member's_sign": {"agree": 2, "disagree": 0}, "on_each_pair's_order": {"agree": 1, "disagree": 0}, "mean_difference": 1.33, "mean_absolute_difference_as_percent_of_the_mean_size": 36.7, "mean_absolute_difference_in_changes_between_members_as_percent_of_their_mean_size": 18.8}}}, {"quantity": "the crystal's ionisation energy through the film's faces, as their mean, in eV", "methods_and_checks": ["Single points, in VASP unless another code is named, on r²SCAN+rVV10 structures that the learned potential PET-MAD searched, at 0 K with static nuclei. One-shot HSE06 is HSE06's energy and levels on r²SCAN+rVV10's orbitals, without self-consistency. The crystals' ionisation energies in HSE06, one-shot or self-consistent, against 9 from photoemission on oxides and GaN: 7% off on average (our mark is 10%), and 3 are too large in size; the changes between them are 71% off (mark 50%), and 24 of 27 go the right way. This missed our marks. A search with twice the effort, from another seed, found a lower form, by over 0.02 J/m², in 3 of 34 films with an ending or moved ions that keep their phase. The largest gain was 0.09 J/m², or 8% of their mean surface energy. The records give the forms so found, but a film with no such start may have missed as much. One-shot gaps are wider than self-consistent ones by 10% in TiO2, 32% in CeO2, and within 5% of them in our other compounds that had both."], "members": [{"member": "n = 1", "note": "A film that we count as having left this phase is 0.49 J/m² lower in r²SCAN+rVV10. Any faces with which it leaves its phase are passed over, so its faces needn't be those that it has at other thicknesses. The bare film that its change counts from is only metastable, 0.64 J/m² over one that has left the phase, in r²SCAN+rVV10.", "r²SCAN+rVV10": 7.96, "one-shot HSE06": 8.67, "HSE06": 8.69}, {"member": "n = 2", "note": "A film that we count as having left this phase is 0.12 J/m² lower in r²SCAN+rVV10. Any faces with which it leaves its phase are passed over, so its faces needn't be those that it has at other thicknesses. The bare film that its change counts from is only metastable, 0.64 J/m² over one that has left the phase, in r²SCAN+rVV10.", "r²SCAN+rVV10": 8.48, "one-shot HSE06": 9.18, "HSE06": 9.21}], "agreement": {"margin": 0.05, "all methods": {"on_each_member's_sign": {"agree": 2, "disagree": 0}, "on_each_pair's_order": {"agree": 1, "disagree": 0}}, "one-shot HSE06 against r²SCAN+rVV10": {"on_each_member's_sign": {"agree": 2, "disagree": 0}, "on_each_pair's_order": {"agree": 1, "disagree": 0}, "mean_difference": 0.705, "mean_absolute_difference_as_percent_of_the_mean_size": 8.6, "mean_absolute_difference_in_changes_between_members_as_percent_of_their_mean_size": 1.9}, "HSE06 against r²SCAN+rVV10": {"on_each_member's_sign": {"agree": 2, "disagree": 0}, "on_each_pair's_order": {"agree": 1, "disagree": 0}, "mean_difference": 0.73, "mean_absolute_difference_as_percent_of_the_mean_size": 8.9, "mean_absolute_difference_in_changes_between_members_as_percent_of_their_mean_size": 0.0}}}, {"quantity": "the energy of the change from the bare film, against free O2 at 0 K, in eV for each (O added as a peroxide)", "methods_and_checks": ["Single points, in VASP unless another code is named, on r²SCAN+rVV10 structures that the learned potential PET-MAD searched, at 0 K with static nuclei. One-shot HSE06 is HSE06's energy and levels on r²SCAN+rVV10's orbitals, without self-consistency. It hasn't been checked against measurements. A search with twice the effort, from another seed, found a lower form, by over 0.02 J/m², in 3 of 34 films with an ending or moved ions that keep their phase. The largest gain was 0.09 J/m², or 8% of their mean surface energy. The records give the forms so found, but a film with no such start may have missed as much."], "members": [{"member": "n = 1", "note": "A film that we count as having left this phase is 0.49 J/m² lower in r²SCAN+rVV10. Any faces with which it leaves its phase are passed over, so its faces needn't be those that it has at other thicknesses. The bare film that its change counts from is only metastable, 0.64 J/m² over one that has left the phase, in r²SCAN+rVV10.", "r²SCAN+rVV10": -0.253, "r²SCAN": -0.133, "PBEsol": -0.269, "LDA": -0.583, "one-shot HSE06": 0.026, "HSE06": 0.02}, {"member": "n = 2", "note": "A film that we count as having left this phase is 0.12 J/m² lower in r²SCAN+rVV10. Any faces with which it leaves its phase are passed over, so its faces needn't be those that it has at other thicknesses. The bare film that its change counts from is only metastable, 0.64 J/m² over one that has left the phase, in r²SCAN+rVV10.", "r²SCAN+rVV10": -0.174, "r²SCAN": -0.027, "PBEsol": -0.161, "LDA": -0.534, "one-shot HSE06": 0.163, "HSE06": 0.153}], "agreement": {"margin": 0.03, "all methods": {"on_each_member's_sign": {"agree": 0, "disagree": 1, "too_close_to_tell": 1}, "on_each_pair's_order": {"agree": 1, "disagree": 0}}, "r²SCAN against r²SCAN+rVV10": {"on_each_member's_sign": {"agree": 1, "disagree": 0, "too_close_to_tell": 1}, "on_each_pair's_order": {"agree": 1, "disagree": 0}, "mean_difference": 0.134, "mean_absolute_difference_as_percent_of_the_mean_size": 62.5, "mean_absolute_difference_in_changes_between_members_as_percent_of_their_mean_size": 34.2}, "PBEsol against r²SCAN+rVV10": {"on_each_member's_sign": {"agree": 2, "disagree": 0}, "on_each_pair's_order": {"agree": 1, "disagree": 0}, "mean_difference": -0.0015, "mean_absolute_difference_as_percent_of_the_mean_size": 6.8, "mean_absolute_difference_in_changes_between_members_as_percent_of_their_mean_size": 36.7}, "LDA against r²SCAN+rVV10": {"on_each_member's_sign": {"agree": 2, "disagree": 0}, "on_each_pair's_order": {"agree": 1, "disagree": 0}, "mean_difference": -0.345, "mean_absolute_difference_as_percent_of_the_mean_size": 161.6, "mean_absolute_difference_in_changes_between_members_as_percent_of_their_mean_size": 38.0}, "one-shot HSE06 against r²SCAN+rVV10": {"on_each_member's_sign": {"agree": 0, "disagree": 1, "too_close_to_tell": 1}, "on_each_pair's_order": {"agree": 1, "disagree": 0}, "mean_difference": 0.308, "mean_absolute_difference_as_percent_of_the_mean_size": 144.3, "mean_absolute_difference_in_changes_between_members_as_percent_of_their_mean_size": 73.4}, "HSE06 against r²SCAN+rVV10": {"on_each_member's_sign": {"agree": 0, "disagree": 1, "too_close_to_tell": 1}, "on_each_pair's_order": {"agree": 1, "disagree": 0}, "mean_difference": 0.3, "mean_absolute_difference_as_percent_of_the_mean_size": 140.5, "mean_absolute_difference_in_changes_between_members_as_percent_of_their_mean_size": 68.4}}}, {"quantity": "the mean surface stress, in N/m", "methods_and_checks": ["Single points, in VASP unless another code is named, on r²SCAN+rVV10 structures that the learned potential PET-MAD searched, at 0 K with static nuclei. One-shot HSE06 is HSE06's energy and levels on r²SCAN+rVV10's orbitals, without self-consistency. It hasn't been checked against measurements. A search with twice the effort, from another seed, found a lower form, by over 0.02 J/m², in 3 of 34 films with an ending or moved ions that keep their phase. The largest gain was 0.09 J/m², or 8% of their mean surface energy. The records give the forms so found, but a film with no such start may have missed as much."], "members": [{"member": "n = 1", "note": "A film that we count as having left this phase is 0.49 J/m² lower in r²SCAN+rVV10. Any faces with which it leaves its phase are passed over, so its faces needn't be those that it has at other thicknesses. The bare film that its change counts from is only metastable, 0.64 J/m² over one that has left the phase, in r²SCAN+rVV10.", "r²SCAN+rVV10": 4.24}, {"member": "n = 2", "note": "A film that we count as having left this phase is 0.12 J/m² lower in r²SCAN+rVV10. Any faces with which it leaves its phase are passed over, so its faces needn't be those that it has at other thicknesses. The bare film that its change counts from is only metastable, 0.64 J/m² over one that has left the phase, in r²SCAN+rVV10.", "r²SCAN+rVV10": 8.09}]}]}